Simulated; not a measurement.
{"material": "amorphous Ti₀.₆Ga₀.₄O₁.₈ on GaN", "family": "amorphous insulators on GaN and silicon carbide", "design": {"channel": "GaN", "host": "Ti", "guest": "Ga", "share": 0.4, "nitrogen": 0}, "what": "one periodic stack of amorphous Ti₀.₆Ga₀.₄O₁.₈ and GaN(0001), with two interfaces", "formula": "Ga136Ti24H18N120O81", "method": "Quenched from the melt with the learned potential PET-MAD, and partly relaxed in r²SCAN with the channel's inner planes held. The barriers use this stack's line-up, HSE06 edges for the channel, and dielectric-dependent PBE0 edges for the vibrating glass. The channel is two mirrored halves, whose backs are capped with hydrogen and face each other across a gap.", "check_against_measurements": {"summary": "Barriers for holes were compared with 18 photoemission values from three groups, mostly of simple oxides on GaN. A change of insulator within one group's values was 0.63 eV off, against 1.03 eV for predicting no change, but among the metal oxides alone it was hardly better than predicting no change. Barriers for electrons failed the same check (1.6 eV off, no better than no change), and oxynitrides, the interface's own dipole and the other properties are unchecked.", "properties": {"barrier for holes": {"bar": "missed, with an error in a change of 0.63 eV, where 0.5 was allowed and predicting no change gives 1.03", "least_change_taken_as_resolved": "0.65 eV"}}, "failed": {"barrier for electrons": "an error in a change of 1.63 eV, against a bar of 0.50 and 1.60 for predicting no change"}}, "caveats": ["The hybrid's gaps of these glasses can miss those of real films by about 2 eV either way. Silica's is 9.9 eV against a measured 8.9 (Afanas'ev and Stesmans, 2000), and MgO's barriers on GaN are 2.3 eV for holes and 0.1 for electrons, against a measured 1.2 and 2.8 (Supardan and colleagues, 2019)."], "caution": "Some of these results are doubtful; see the notes after them.", "against_photoemission": "This very pair wasn't compared. In the check's TiO₂ on GaN, the insulator's conduction edge over the channel's valence edge is 0.53 eV above one group's measured value, and the barrier for holes is 0.34 eV above one group's measured value. This design may miss by another amount.", "quench_ps": 14.1, "barriers_ev": {"electrons": 0.677, "holes": 1.325}, "r2scan_gap_at_one_k_point_ev": 1.898, "largest_force_left_ev_angstrom": 0.105, "structure_from_learned_potential": {"lattice_angstrom": [[9.567, 5.524, 0.0], [-9.567, 5.524, 0.0], [0.0, 0.0, 47.003]], "sites_fractional": [["Ga", 0.9983, 0.5037, 0.596], ["Ga", 0.1636, 0.8349, 0.5961], ["Ga", 0.9945, 0.0022, 0.5981], ["Ga", 0.1693, 0.3384, 0.594], ["Ga", 0.3354, 0.6718, 0.5973], ["Ga", 0.3335, 0.1687, 0.598], ["Ga", 0.502, 0.4999, 0.5989], ["Ga", 0.6633, 0.8372, 0.5969], ["Ga", 0.5018, 0.0034, 0.5964], ["Ga", 0.6661, 0.3339, 0.5968], ["Ga", 0.8301, 0.6718, 0.5964], ["Ga", 0.8361, 0.1733, 0.5977], ["N", 0.1669, 0.6682, 0.5834], ["N", 0.3323, 0.0017, 0.584], ["N", 0.1657, 0.166, 0.5839], ["N", 0.3397, 0.5064, 0.5837], ["N", 0.4996, 0.8372, 0.5825], ["N", 0.4995, 0.3338, 0.5836], ["N", 0.6629, 0.6693, 0.584], ["N", 0.8302, 0.0045, 0.5835], ["N", 0.6689, 0.169, 0.5831], ["N", 0.8304, 0.5039, 0.5831], ["N", 0.9971, 0.8381, 0.5831], ["N", 0.0003, 0.3386, 0.5826], ["Ga", 0.167, 0.6667, 0.5418], ["Ga", 0.3334, 0.0005, 0.542], ["Ga", 0.1665, 0.1655, 0.542], ["Ga", 0.3355, 0.5019, 0.542], ["Ga", 0.5002, 0.8339, 0.5415], ["Ga", 0.4999, 0.3334, 0.5421], ["Ga", 0.6657, 0.6667, 0.5421], ["Ga", 0.8329, 0.0007, 0.542], ["Ga", 0.6674, 0.1668, 0.5418], ["Ga", 0.8326, 0.5004, 0.5417], ["Ga", 0.9994, 0.8342, 0.5418], ["Ga", 0.9992, 0.3337, 0.5413], ["N", 0.0, 0.5, 0.5281], ["N", 0.1667, 0.8333, 0.5281], ["N", 0.0, 0.0, 0.5281], ["N", 0.1667, 0.3333, 0.5281], ["N", 0.3333, 0.6667, 0.5281], ["N", 0.3333, 0.1667, 0.5281], ["N", 0.5, 0.5, 0.5281], ["N", 0.6667, 0.8333, 0.5281], ["N", 0.5, 0.0, 0.5281], ["N", 0.6667, 0.3333, 0.5281], ["N", 0.8333, 0.6667, 0.5281], ["N", 0.8333, 0.1667, 0.5281], ["Ga", 0.0, 0.5, 0.4864], ["Ga", 0.1667, 0.8333, 0.4864], ["Ga", 0.0, 0.0, 0.4864], ["Ga", 0.1667, 0.3333, 0.4864], ["Ga", 0.3333, 0.6667, 0.4864], ["Ga", 0.3333, 0.1667, 0.4864], ["Ga", 0.5, 0.5, 0.4864], ["Ga", 0.6667, 0.8333, 0.4864], ["Ga", 0.5, 0.0, 0.4864], ["Ga", 0.6667, 0.3333, 0.4864], ["Ga", 0.8333, 0.6667, 0.4864], ["Ga", 0.8333, 0.1667, 0.4864], ["N", 0.1667, 0.6667, 0.4728], ["N", 0.3333, 1.0, 0.4728], ["N", 0.1667, 0.1667, 0.4728], ["N", 0.3333, 0.5, 0.4728], ["N", 0.5, 0.8333, 0.4728], ["N", 0.5, 0.3333, 0.4728], ["N", 0.6667, 0.6667, 0.4728], ["N", 0.8333, 1.0, 0.4728], ["N", 0.6667, 0.1667, 0.4728], ["N", 0.8333, 0.5, 0.4728], ["N", 0.0, 0.8333, 0.4728], ["N", 1.0, 0.3333, 0.4728], ["Ga", 0.1667, 0.6667, 0.4312], ["Ga", 0.3333, 1.0, 0.4312], ["Ga", 0.1667, 0.1667, 0.4312], ["Ga", 0.3333, 0.5, 0.4312], ["Ga", 0.5, 0.8333, 0.4312], ["Ga", 0.5, 0.3333, 0.4312], ["Ga", 0.6667, 0.6667, 0.4312], ["Ga", 0.8333, 1.0, 0.4312], ["Ga", 0.6667, 0.1667, 0.4312], ["Ga", 0.8333, 0.5, 0.4312], ["Ga", 0.0, 0.8333, 0.4312], ["Ga", 1.0, 0.3333, 0.4312], ["N", 0.0, 0.5, 0.4175], ["N", 0.1667, 0.8333, 0.4175], ["N", 0.0, 0.0, 0.4175], ["N", 0.1667, 0.3333, 0.4175], ["N", 0.3333, 0.6667, 0.4175], ["N", 0.3333, 0.1667, 0.4175], ["N", 0.5, 0.5, 0.4175], ["N", 0.6667, 0.8333, 0.4175], ["N", 0.5, 0.0, 0.4175], ["N", 0.6667, 0.3333, 0.4175], ["N", 0.8333, 0.6667, 0.4175], ["N", 0.8333, 0.1667, 0.4175], ["Ga", 0.0, 0.5, 0.3759], ["Ga", 0.1667, 0.8333, 0.3759], ["Ga", 0.0, 0.0, 0.3759], ["Ga", 0.1667, 0.3333, 0.3759], ["Ga", 0.3333, 0.6667, 0.3759], ["Ga", 0.3333, 0.1667, 0.3759], ["Ga", 0.5, 0.5, 0.3759], ["Ga", 0.6667, 0.8333, 0.3759], ["Ga", 0.5, 0.0, 0.3759], ["Ga", 0.6667, 0.3333, 0.3759], ["Ga", 0.8333, 0.6667, 0.3759], ["Ga", 0.8333, 0.1667, 0.3759], ["N", 0.1667, 0.6667, 0.3623], ["N", 0.3333, 1.0, 0.3623], ["N", 0.1667, 0.1667, 0.3623], ["N", 0.3333, 0.5, 0.3623], ["N", 0.5, 0.8333, 0.3623], ["N", 0.5, 0.3333, 0.3623], ["N", 0.6667, 0.6667, 0.3623], ["N", 0.8333, 1.0, 0.3623], ["N", 0.6667, 0.1667, 0.3623], ["N", 0.8333, 0.5, 0.3623], ["N", 0.0, 0.8333, 0.3623], ["N", 1.0, 0.3333, 0.3623], ["H", 0.3333, 1.0, 0.3406], ["H", 0.1667, 0.1667, 0.3406], ["H", 0.3333, 0.5, 0.3406], ["H", 0.5, 0.8333, 0.3406], ["H", 0.6667, 0.6667, 0.3406], ["H", 0.6667, 0.1667, 0.3406], ["H", 0.8333, 0.5, 0.3406], ["H", 0.0, 0.8333, 0.3406], ["H", 1.0, 0.3333, 0.3406], ["Ga", 0.9983, 0.502, 0.9994], ["Ga", 0.166, 0.8342, 0.001], ["Ga", 0.9975, 0.0004, 0.0022], ["Ga", 0.1702, 0.3286, 0.9946], ["Ga", 0.3271, 0.6627, 0.0], ["Ga", 0.3372, 0.167, 0.9997], ["Ga", 0.4994, 0.5, 0.0008], ["Ga", 0.6655, 0.835, 0.0001], ["Ga", 0.4977, 0.9986, 0.999], ["Ga", 0.6685, 0.3354, 0.0011], ["Ga", 0.8346, 0.6719, 0.0014], ["Ga", 0.836, 0.1668, 0.9996], ["N", 0.163, 0.6669, 0.0143], ["N", 0.3333, 0.0002, 0.014], ["N", 0.169, 0.1661, 0.0129], ["N", 0.3304, 0.4967, 0.0126], ["N", 0.4955, 0.8307, 0.0128], ["N", 0.5007, 0.3335, 0.0144], ["N", 0.6653, 0.6681, 0.0135], ["N", 0.8312, 0.0001, 0.0151], ["N", 0.667, 0.1659, 0.0125], ["N", 0.8337, 0.5027, 0.0142], ["N", 0.0011, 0.8354, 0.0149], ["N", 0.0052, 0.3364, 0.0113], ["Ga", 0.1659, 0.6666, 0.0553], ["Ga", 0.3334, 0.0003, 0.0552], ["Ga", 0.1677, 0.1676, 0.0546], ["Ga", 0.3319, 0.4987, 0.0543], ["Ga", 0.4991, 0.8329, 0.0547], ["Ga", 0.4999, 0.3331, 0.0554], ["Ga", 0.6664, 0.6669, 0.0552], ["Ga", 0.8329, 1.0, 0.0557], ["Ga", 0.6668, 0.1662, 0.0547], ["Ga", 0.8339, 0.5004, 0.0554], ["Ga", 0.0005, 0.8337, 0.0558], ["Ga", 0.0019, 0.334, 0.0538], ["N", 0.0, 0.5, 0.0689], ["N", 0.1667, 0.8333, 0.0689], ["N", 0.0, 0.0, 0.0689], ["N", 0.1667, 0.3333, 0.0689], ["N", 0.3333, 0.6667, 0.0689], ["N", 0.3333, 0.1667, 0.0689], ["N", 0.5, 0.5, 0.0689], ["N", 0.6667, 0.8333, 0.0689], ["N", 0.5, 0.0, 0.0689], ["N", 0.6667, 0.3333, 0.0689], ["N", 0.8333, 0.6667, 0.0689], ["N", 0.8333, 0.1667, 0.0689], ["Ga", 0.0, 0.5, 0.1105], ["Ga", 0.1667, 0.8333, 0.1105], ["Ga", 0.0, 0.0, 0.1105], ["Ga", 0.1667, 0.3333, 0.1105], ["Ga", 0.3333, 0.6667, 0.1105], ["Ga", 0.3333, 0.1667, 0.1105], ["Ga", 0.5, 0.5, 0.1105], ["Ga", 0.6667, 0.8333, 0.1105], ["Ga", 0.5, 0.0, 0.1105], ["Ga", 0.6667, 0.3333, 0.1105], ["Ga", 0.8333, 0.6667, 0.1105], ["Ga", 0.8333, 0.1667, 0.1105], ["N", 0.1667, 0.6667, 0.1241], ["N", 0.3333, 1.0, 0.1241], ["N", 0.1667, 0.1667, 0.1241], ["N", 0.3333, 0.5, 0.1241], ["N", 0.5, 0.8333, 0.1241], ["N", 0.5, 0.3333, 0.1241], ["N", 0.6667, 0.6667, 0.1241], ["N", 0.8333, 1.0, 0.1241], ["N", 0.6667, 0.1667, 0.1241], ["N", 0.8333, 0.5, 0.1241], ["N", 0.0, 0.8333, 0.1241], ["N", 1.0, 0.3333, 0.1241], ["Ga", 0.1667, 0.6667, 0.1658], ["Ga", 0.3333, 1.0, 0.1658], ["Ga", 0.1667, 0.1667, 0.1658], ["Ga", 0.3333, 0.5, 0.1658], ["Ga", 0.5, 0.8333, 0.1658], ["Ga", 0.5, 0.3333, 0.1658], ["Ga", 0.6667, 0.6667, 0.1658], ["Ga", 0.8333, 1.0, 0.1658], ["Ga", 0.6667, 0.1667, 0.1658], ["Ga", 0.8333, 0.5, 0.1658], ["Ga", 0.0, 0.8333, 0.1658], ["Ga", 1.0, 0.3333, 0.1658], ["N", 0.0, 0.5, 0.1794], ["N", 0.1667, 0.8333, 0.1794], ["N", 0.0, 0.0, 0.1794], ["N", 0.1667, 0.3333, 0.1794], ["N", 0.3333, 0.6667, 0.1794], ["N", 0.3333, 0.1667, 0.1794], ["N", 0.5, 0.5, 0.1794], ["N", 0.6667, 0.8333, 0.1794], ["N", 0.5, 0.0, 0.1794], ["N", 0.6667, 0.3333, 0.1794], ["N", 0.8333, 0.6667, 0.1794], ["N", 0.8333, 0.1667, 0.1794], ["Ga", 0.0, 0.5, 0.221], ["Ga", 0.1667, 0.8333, 0.221], ["Ga", 0.0, 0.0, 0.221], ["Ga", 0.1667, 0.3333, 0.221], ["Ga", 0.3333, 0.6667, 0.221], ["Ga", 0.3333, 0.1667, 0.221], ["Ga", 0.5, 0.5, 0.221], ["Ga", 0.6667, 0.8333, 0.221], ["Ga", 0.5, 0.0, 0.221], ["Ga", 0.6667, 0.3333, 0.221], ["Ga", 0.8333, 0.6667, 0.221], ["Ga", 0.8333, 0.1667, 0.221], ["N", 0.1667, 0.6667, 0.2346], ["N", 0.3333, 1.0, 0.2346], ["N", 0.1667, 0.1667, 0.2346], ["N", 0.3333, 0.5, 0.2346], ["N", 0.5, 0.8333, 0.2346], ["N", 0.5, 0.3333, 0.2346], ["N", 0.6667, 0.6667, 0.2346], ["N", 0.8333, 1.0, 0.2346], ["N", 0.6667, 0.1667, 0.2346], ["N", 0.8333, 0.5, 0.2346], ["N", 0.0, 0.8333, 0.2346], ["N", 1.0, 0.3333, 0.2346], ["H", 0.3333, 1.0, 0.2563], ["H", 0.1667, 0.1667, 0.2563], ["H", 0.3333, 0.5, 0.2563], ["H", 0.5, 0.8333, 0.2563], ["H", 0.6667, 0.6667, 0.2563], ["H", 0.6667, 0.1667, 0.2563], ["H", 0.8333, 0.5, 0.2563], ["H", 0.0, 0.8333, 0.2563], ["H", 1.0, 0.3333, 0.2563], ["O", 0.6823, 0.4806, 0.9171], ["O", 0.8726, 0.2171, 0.6375], ["Ti", 0.6656, 0.5622, 0.883], ["O", 0.9615, 0.506, 0.7295], ["O", 0.8912, 0.7246, 0.8125], ["Ti", 0.8986, 0.1146, 0.8178], ["Ti", 0.7297, 0.5725, 0.8215], ["O", 0.7615, 0.1491, 0.8307], ["O", 0.7928, 0.5166, 0.6762], ["O", 0.2917, 0.2669, 0.8017], ["Ti", 0.7106, 0.0787, 0.8743], ["O", 0.3685, 0.9185, 0.68], ["O", 0.2905, 0.7978, 0.9186], ["O", 0.1603, 0.8384, 0.961], ["Ti", 0.0503, 0.2577, 0.6584], ["Ti", 0.9596, 0.0064, 0.8795], ["Ga", 0.7755, 0.7986, 0.7264], ["Ga", 0.4031, 0.3312, 0.6655], ["O", 0.8516, 0.1472, 0.9614], ["O", 0.9562, 0.0127, 0.6363], ["O", 0.2203, 0.267, 0.6798], ["O", 0.7574, 0.0542, 0.9087], ["O", 0.0269, 0.3825, 0.6783], ["O", 0.1704, 0.0145, 0.9256], ["O", 0.635, 0.5354, 0.7894], ["O", 0.454, 0.7215, 0.6901], ["Ga", 0.5085, 0.1942, 0.7246], ["O", 0.5842, 0.6753, 0.7375], ["Ti", 0.5186, 0.3561, 0.9432], ["O", 0.6367, 0.3695, 0.7369], ["O", 0.8482, 0.9679, 0.7924], ["O", 0.4597, 0.2127, 0.6873], ["Ti", 0.8056, 0.4842, 0.7156], ["O", 0.6268, 0.6498, 0.8449], ["Ti", 0.4822, 0.8383, 0.6598], ["O", 0.1249, 0.8136, 0.6343], ["O", 0.5536, 0.3981, 0.8651], ["O", 0.5103, 0.0083, 0.6359], ["O", 0.9841, 0.2319, 0.7896], ["O", 0.6191, 0.6948, 0.8973], ["O", 0.9699, 0.5134, 0.6356], ["Ga", 0.0527, 0.4155, 0.718], ["O", 0.0541, 0.1321, 0.8396], ["Ti", 0.4593, 0.2111, 0.8779], ["Ga", 0.6752, 0.5938, 0.6644], ["Ga", 0.2124, 0.8447, 0.7016], ["O", 0.6289, 0.2059, 0.8709], ["O", 0.8952, 0.2859, 0.8731], ["O", 0.9937, 0.7006, 0.9163], ["O", 0.8339, 0.6177, 0.8669], ["Ti", 0.8122, 0.9921, 0.9425], ["O", 0.3841, 0.6755, 0.8722], ["O", 0.9181, 0.2393, 0.7317], ["Ti", 0.3348, 0.9811, 0.9371], ["Ti", 0.5767, 0.7556, 0.8664], ["O", 0.9505, 0.0935, 0.6863], ["O", 0.1163, 0.157, 0.7434], ["O", 0.9573, 0.8666, 0.7502], ["Ga", 0.7792, 0.3151, 0.8462], ["O", 0.9672, 0.9743, 0.9632], ["O", 0.6809, 0.9895, 0.68], ["O", 0.0785, 0.1916, 0.9004], ["O", 0.464, 0.9897, 0.9604], ["Ga", 0.1131, 0.1206, 0.703], ["Ti", 0.0074, 0.8587, 0.9397], ["Ga", 0.9302, 0.1161, 0.7573], ["Ti", 0.7407, 0.105, 0.7121], ["O", 0.4101, 0.415, 0.7462], ["O", 0.6793, 0.3086, 0.6355], ["O", 0.6795, 0.3673, 0.9621], ["O", 0.5252, 0.4798, 0.6381], ["O", 0.8564, 0.6948, 0.9622], ["O", 0.5398, 0.9233, 0.8672], ["O", 0.4952, 0.478, 0.9616], ["Ti", 0.292, 0.2604, 0.7629], ["O", 0.1563, 0.9843, 0.708], ["O", 0.2151, 0.8398, 0.7412], ["O", 0.3303, 0.1318, 0.8497], ["O", 0.8973, 0.9057, 0.913], ["O", 0.1787, 0.2955, 0.9568], ["O", 0.8268, 0.6854, 0.6362], ["Ti", 0.1997, 0.1152, 0.8242], ["O", 0.3525, 0.1746, 0.6377], ["O", 0.6725, 0.8576, 0.9612], ["O", 0.364, 0.7137, 0.6355], ["O", 0.1355, 0.9893, 0.7926], ["Ga", 0.6097, 0.5206, 0.7515], ["O", 0.7775, 0.4362, 0.8229], ["Ti", 0.8252, 0.3451, 0.6572], ["O", 0.0387, 0.9158, 0.8656], ["Ga", 0.0162, 0.7434, 0.8767], ["O", 0.6532, 0.8455, 0.6368], ["O", 0.7911, 0.9751, 0.7339], ["O", 0.2647, 0.6253, 0.9629], ["Ga", 0.4291, 0.0842, 0.6585], ["O", 0.2412, 0.4983, 0.7222], ["Ga", 0.0334, 0.3289, 0.898], ["Ti", 0.1583, 0.9566, 0.749], ["O", 0.3939, 0.284, 0.9104], ["O", 0.7618, 0.2781, 0.6931], ["O", 0.1769, 0.3521, 0.6323], ["Ga", 0.2134, 0.2013, 0.9299], ["O", 0.1168, 0.4996, 0.9116], ["O", 0.3772, 0.1776, 0.9602], ["O", 0.9788, 0.5226, 0.9596], ["O", 0.7935, 0.9616, 0.8597], ["Ga", 0.9358, 0.8652, 0.7895], ["Ti", 0.9843, 0.6742, 0.6529], ["Ti", 0.426, 0.5792, 0.7132], ["O", 0.1829, 0.7658, 0.8641], ["Ga", 0.8301, 0.5367, 0.9432], ["O", 0.7824, 0.6269, 0.7302], ["Ti", 0.808, 0.9382, 0.6624], ["Ti", 0.151, 0.6315, 0.9379], ["O", 0.587, 0.0834, 0.7286], ["Ti", 0.3449, 0.8134, 0.8808], ["O", 0.7728, 0.7826, 0.6847], ["O", 0.3498, 0.1384, 0.7499], ["O", 0.0555, 0.7028, 0.6878], ["O", 0.4103, 0.0469, 0.9012], ["O", 0.5082, 0.4967, 0.6898]]}, "structure_after_r2scan": {"lattice_angstrom": [[9.567, 5.524, 0.0], [-9.567, 5.524, 0.0], [0.0, 0.0, 47.003]], "sites_fractional": [["Ga", 0.9987, 0.5027, 0.5961], ["Ga", 0.1636, 0.8341, 0.5963], ["Ga", 0.9955, 0.003, 0.5982], ["Ga", 0.1697, 0.3375, 0.5939], ["Ga", 0.3361, 0.6708, 0.5972], ["Ga", 0.3343, 0.1674, 0.598], ["Ga", 0.5028, 0.4984, 0.5989], ["Ga", 0.6641, 0.8362, 0.597], ["Ga", 0.5022, 0.0022, 0.5966], ["Ga", 0.6668, 0.3329, 0.5969], ["Ga", 0.8307, 0.6709, 0.5967], ["Ga", 0.8358, 0.1717, 0.5974], ["N", 0.1674, 0.6676, 0.5835], ["N", 0.3329, 0.0004, 0.584], ["N", 0.1668, 0.1653, 0.5837], ["N", 0.3403, 0.5055, 0.5837], ["N", 0.5005, 0.8365, 0.5826], ["N", 0.5002, 0.3327, 0.5836], ["N", 0.6636, 0.6684, 0.5841], ["N", 0.8306, 0.0032, 0.5834], ["N", 0.669, 0.168, 0.5831], ["N", 0.8312, 0.5034, 0.5832], ["N", 0.9973, 0.8378, 0.5834], ["N", 0.0006, 0.3376, 0.5826], ["Ga", 0.1671, 0.6667, 0.5418], ["Ga", 0.3335, 0.0004, 0.5421], ["Ga", 0.1666, 0.1653, 0.542], ["Ga", 0.3356, 0.5018, 0.5419], ["Ga", 0.5004, 0.834, 0.5416], ["Ga", 0.5, 0.3334, 0.5421], ["Ga", 0.6659, 0.6667, 0.5422], ["Ga", 0.8329, 0.0005, 0.5419], ["Ga", 0.6673, 0.1667, 0.5418], ["Ga", 0.8327, 0.5004, 0.5418], ["Ga", 0.9993, 0.8342, 0.5419], ["Ga", 0.9994, 0.3337, 0.5413], ["N", 0.0, 0.5, 0.5281], ["N", 0.1667, 0.8333, 0.5281], ["N", 0.0, 0.0, 0.5281], ["N", 0.1667, 0.3333, 0.5281], ["N", 0.3333, 0.6667, 0.5281], ["N", 0.3333, 0.1667, 0.5281], ["N", 0.5, 0.5, 0.5281], ["N", 0.6667, 0.8333, 0.5281], ["N", 0.5, 0.0, 0.5281], ["N", 0.6667, 0.3333, 0.5281], ["N", 0.8333, 0.6667, 0.5281], ["N", 0.8333, 0.1667, 0.5281], ["Ga", 0.0, 0.5, 0.4864], ["Ga", 0.1667, 0.8333, 0.4864], ["Ga", 0.0, 0.0, 0.4864], ["Ga", 0.1667, 0.3333, 0.4864], ["Ga", 0.3333, 0.6667, 0.4864], ["Ga", 0.3333, 0.1667, 0.4864], ["Ga", 0.5, 0.5, 0.4864], ["Ga", 0.6667, 0.8333, 0.4864], ["Ga", 0.5, 0.0, 0.4864], ["Ga", 0.6667, 0.3333, 0.4864], ["Ga", 0.8333, 0.6667, 0.4864], ["Ga", 0.8333, 0.1667, 0.4864], ["N", 0.1667, 0.6667, 0.4728], ["N", 0.3333, 1.0, 0.4728], ["N", 0.1667, 0.1667, 0.4728], ["N", 0.3333, 0.5, 0.4728], ["N", 0.5, 0.8333, 0.4728], ["N", 0.5, 0.3333, 0.4728], ["N", 0.6667, 0.6667, 0.4728], ["N", 0.8333, 1.0, 0.4728], ["N", 0.6667, 0.1667, 0.4728], ["N", 0.8333, 0.5, 0.4728], ["N", 0.0, 0.8333, 0.4728], ["N", 1.0, 0.3333, 0.4728], ["Ga", 0.1667, 0.6667, 0.4312], ["Ga", 0.3333, 1.0, 0.4312], ["Ga", 0.1667, 0.1667, 0.4312], ["Ga", 0.3333, 0.5, 0.4312], ["Ga", 0.5, 0.8333, 0.4312], ["Ga", 0.5, 0.3333, 0.4312], ["Ga", 0.6667, 0.6667, 0.4312], ["Ga", 0.8333, 1.0, 0.4312], ["Ga", 0.6667, 0.1667, 0.4312], ["Ga", 0.8333, 0.5, 0.4312], ["Ga", 0.0, 0.8333, 0.4312], ["Ga", 1.0, 0.3333, 0.4312], ["N", 0.0, 0.5, 0.4175], ["N", 0.1667, 0.8333, 0.4175], ["N", 0.0, 0.0, 0.4175], ["N", 0.1667, 0.3333, 0.4175], ["N", 0.3333, 0.6667, 0.4175], ["N", 0.3333, 0.1667, 0.4175], ["N", 0.5, 0.5, 0.4175], ["N", 0.6667, 0.8333, 0.4175], ["N", 0.5, 0.0, 0.4175], ["N", 0.6667, 0.3333, 0.4175], ["N", 0.8333, 0.6667, 0.4175], ["N", 0.8333, 0.1667, 0.4175], ["Ga", 0.0, 0.5, 0.3759], ["Ga", 0.1667, 0.8333, 0.3759], ["Ga", 0.0, 0.0, 0.3759], ["Ga", 0.1667, 0.3333, 0.3759], ["Ga", 0.3333, 0.6667, 0.3759], ["Ga", 0.3333, 0.1667, 0.3759], ["Ga", 0.5, 0.5, 0.3759], ["Ga", 0.6667, 0.8333, 0.3759], ["Ga", 0.5, 0.0, 0.3759], ["Ga", 0.6667, 0.3333, 0.3759], ["Ga", 0.8333, 0.6667, 0.3759], ["Ga", 0.8333, 0.1667, 0.3759], ["N", 0.1667, 0.6667, 0.3623], ["N", 0.3333, 1.0, 0.3623], ["N", 0.1667, 0.1667, 0.3623], ["N", 0.3333, 0.5, 0.3623], ["N", 0.5, 0.8333, 0.3623], ["N", 0.5, 0.3333, 0.3623], ["N", 0.6667, 0.6667, 0.3623], ["N", 0.8333, 1.0, 0.3623], ["N", 0.6667, 0.1667, 0.3623], ["N", 0.8333, 0.5, 0.3623], ["N", 0.0, 0.8333, 0.3623], ["N", 1.0, 0.3333, 0.3623], ["H", 0.3333, 1.0, 0.3406], ["H", 0.1667, 0.1667, 0.3406], ["H", 0.3333, 0.5, 0.3406], ["H", 0.5, 0.8333, 0.3406], ["H", 0.6667, 0.6667, 0.3406], ["H", 0.6667, 0.1667, 0.3406], ["H", 0.8333, 0.5, 0.3406], ["H", 0.0, 0.8333, 0.3406], ["H", 1.0, 0.3333, 0.3406], ["Ga", 0.9994, 0.4996, 0.9993], ["Ga", 0.1667, 0.8318, 0.0009], ["Ga", 0.9981, 0.9977, 0.0021], ["Ga", 0.17, 0.3255, 0.9945], ["Ga", 0.3278, 0.6609, 0.9996], ["Ga", 0.3378, 0.1652, 0.9999], ["Ga", 0.5001, 0.4973, 0.0003], ["Ga", 0.6657, 0.8327, 0.0004], ["Ga", 0.4982, 0.9962, 0.9998], ["Ga", 0.6685, 0.3329, 0.0013], ["Ga", 0.8354, 0.6695, 0.0009], ["Ga", 0.8364, 0.1644, 0.9995], ["N", 0.164, 0.6647, 0.014], ["N", 0.3332, 0.998, 0.0141], ["N", 0.1693, 0.164, 0.0129], ["N", 0.3311, 0.4948, 0.0121], ["N", 0.496, 0.828, 0.013], ["N", 0.5012, 0.3318, 0.0145], ["N", 0.6661, 0.6656, 0.0133], ["N", 0.8321, 0.998, 0.015], ["N", 0.6678, 0.1639, 0.0127], ["N", 0.8349, 0.5009, 0.014], ["N", 0.0017, 0.8328, 0.0148], ["N", 0.0057, 0.3341, 0.0112], ["Ga", 0.1661, 0.6664, 0.0552], ["Ga", 0.3332, 0.0001, 0.0553], ["Ga", 0.1676, 0.1674, 0.0546], ["Ga", 0.3321, 0.4985, 0.0541], ["Ga", 0.4991, 0.8324, 0.0548], ["Ga", 0.4999, 0.333, 0.0555], ["Ga", 0.6665, 0.6666, 0.055], ["Ga", 0.833, 0.9999, 0.0557], ["Ga", 0.667, 0.166, 0.0548], ["Ga", 0.8341, 0.5004, 0.0553], ["Ga", 0.0005, 0.8334, 0.0557], ["Ga", 0.0019, 0.3338, 0.0538], ["N", 0.0, 0.5, 0.0689], ["N", 0.1667, 0.8333, 0.0689], ["N", 0.0, 0.0, 0.0689], ["N", 0.1667, 0.3333, 0.0689], ["N", 0.3333, 0.6667, 0.0689], ["N", 0.3333, 0.1667, 0.0689], ["N", 0.5, 0.5, 0.0689], ["N", 0.6667, 0.8333, 0.0689], ["N", 0.5, 0.0, 0.0689], ["N", 0.6667, 0.3333, 0.0689], ["N", 0.8333, 0.6667, 0.0689], ["N", 0.8333, 0.1667, 0.0689], ["Ga", 0.0, 0.5, 0.1105], ["Ga", 0.1667, 0.8333, 0.1105], ["Ga", 0.0, 0.0, 0.1105], ["Ga", 0.1667, 0.3333, 0.1105], ["Ga", 0.3333, 0.6667, 0.1105], ["Ga", 0.3333, 0.1667, 0.1105], ["Ga", 0.5, 0.5, 0.1105], ["Ga", 0.6667, 0.8333, 0.1105], ["Ga", 0.5, 0.0, 0.1105], ["Ga", 0.6667, 0.3333, 0.1105], ["Ga", 0.8333, 0.6667, 0.1105], ["Ga", 0.8333, 0.1667, 0.1105], ["N", 0.1667, 0.6667, 0.1241], ["N", 0.3333, 1.0, 0.1241], ["N", 0.1667, 0.1667, 0.1241], ["N", 0.3333, 0.5, 0.1241], ["N", 0.5, 0.8333, 0.1241], ["N", 0.5, 0.3333, 0.1241], ["N", 0.6667, 0.6667, 0.1241], ["N", 0.8333, 1.0, 0.1241], ["N", 0.6667, 0.1667, 0.1241], ["N", 0.8333, 0.5, 0.1241], ["N", 0.0, 0.8333, 0.1241], ["N", 1.0, 0.3333, 0.1241], ["Ga", 0.1667, 0.6667, 0.1658], ["Ga", 0.3333, 1.0, 0.1658], ["Ga", 0.1667, 0.1667, 0.1658], ["Ga", 0.3333, 0.5, 0.1658], ["Ga", 0.5, 0.8333, 0.1658], ["Ga", 0.5, 0.3333, 0.1658], ["Ga", 0.6667, 0.6667, 0.1658], ["Ga", 0.8333, 1.0, 0.1658], ["Ga", 0.6667, 0.1667, 0.1658], ["Ga", 0.8333, 0.5, 0.1658], ["Ga", 0.0, 0.8333, 0.1658], ["Ga", 1.0, 0.3333, 0.1658], ["N", 0.0, 0.5, 0.1794], ["N", 0.1667, 0.8333, 0.1794], ["N", 0.0, 0.0, 0.1794], ["N", 0.1667, 0.3333, 0.1794], ["N", 0.3333, 0.6667, 0.1794], ["N", 0.3333, 0.1667, 0.1794], ["N", 0.5, 0.5, 0.1794], ["N", 0.6667, 0.8333, 0.1794], ["N", 0.5, 0.0, 0.1794], ["N", 0.6667, 0.3333, 0.1794], ["N", 0.8333, 0.6667, 0.1794], ["N", 0.8333, 0.1667, 0.1794], ["Ga", 0.0, 0.5, 0.221], ["Ga", 0.1667, 0.8333, 0.221], ["Ga", 0.0, 0.0, 0.221], ["Ga", 0.1667, 0.3333, 0.221], ["Ga", 0.3333, 0.6667, 0.221], ["Ga", 0.3333, 0.1667, 0.221], ["Ga", 0.5, 0.5, 0.221], ["Ga", 0.6667, 0.8333, 0.221], ["Ga", 0.5, 0.0, 0.221], ["Ga", 0.6667, 0.3333, 0.221], ["Ga", 0.8333, 0.6667, 0.221], ["Ga", 0.8333, 0.1667, 0.221], ["N", 0.1667, 0.6667, 0.2346], ["N", 0.3333, 1.0, 0.2346], ["N", 0.1667, 0.1667, 0.2346], ["N", 0.3333, 0.5, 0.2346], ["N", 0.5, 0.8333, 0.2346], ["N", 0.5, 0.3333, 0.2346], ["N", 0.6667, 0.6667, 0.2346], ["N", 0.8333, 1.0, 0.2346], ["N", 0.6667, 0.1667, 0.2346], ["N", 0.8333, 0.5, 0.2346], ["N", 0.0, 0.8333, 0.2346], ["N", 1.0, 0.3333, 0.2346], ["H", 0.3333, 1.0, 0.2563], ["H", 0.1667, 0.1667, 0.2563], ["H", 0.3333, 0.5, 0.2563], ["H", 0.5, 0.8333, 0.2563], ["H", 0.6667, 0.6667, 0.2563], ["H", 0.6667, 0.1667, 0.2563], ["H", 0.8333, 0.5, 0.2563], ["H", 0.0, 0.8333, 0.2563], ["H", 1.0, 0.3333, 0.2563], ["O", 0.6881, 0.466, 0.9166], ["O", 0.8718, 0.2129, 0.637], ["Ti", 0.6786, 0.5465, 0.882], ["O", 0.9648, 0.499, 0.7288], ["O", 0.9155, 0.6941, 0.8098], ["Ti", 0.8781, 0.0624, 0.82], ["Ti", 0.7473, 0.5555, 0.8204], ["O", 0.7517, 0.1156, 0.8313], ["O", 0.7957, 0.5135, 0.6764], ["O", 0.2919, 0.2596, 0.802], ["Ti", 0.6974, 0.0554, 0.8754], ["O", 0.3694, 0.9111, 0.6803], ["O", 0.2968, 0.7966, 0.9161], ["O", 0.1623, 0.8324, 0.9608], ["Ti", 0.049, 0.244, 0.6573], ["Ti", 0.9651, 0.9935, 0.8802], ["Ga", 0.7779, 0.7938, 0.7271], ["Ga", 0.4071, 0.3275, 0.6651], ["O", 0.8539, 0.142, 0.9615], ["O", 0.961, 0.0212, 0.6364], ["O", 0.2238, 0.261, 0.6786], ["O", 0.7448, 0.0389, 0.91], ["O", 0.0255, 0.3706, 0.6775], ["O", 0.1744, 0.011, 0.9253], ["O", 0.6444, 0.5287, 0.7894], ["O", 0.4602, 0.7178, 0.6899], ["Ga", 0.5087, 0.1894, 0.725], ["O", 0.5869, 0.6691, 0.7376], ["Ti", 0.5174, 0.3462, 0.9427], ["O", 0.6389, 0.3648, 0.7365], ["O", 0.8134, 0.8958, 0.8038], ["O", 0.4578, 0.2055, 0.6877], ["Ti", 0.8086, 0.4805, 0.7157], ["O", 0.6502, 0.6388, 0.8445], ["Ti", 0.484, 0.8331, 0.6596], ["O", 0.1274, 0.8114, 0.6346], ["O", 0.5592, 0.3856, 0.8642], ["O", 0.5098, 0.003, 0.636], ["O", 0.9691, 0.1669, 0.7894], ["O", 0.6324, 0.6794, 0.8966], ["O", 0.9723, 0.5108, 0.6357], ["Ga", 0.0567, 0.4107, 0.7165], ["O", 0.0494, 0.1096, 0.8408], ["Ti", 0.4618, 0.2048, 0.8782], ["Ga", 0.6783, 0.5896, 0.6646], ["Ga", 0.2141, 0.8376, 0.7024], ["O", 0.621, 0.183, 0.8685], ["O", 0.8899, 0.268, 0.8733], ["O", 0.002, 0.6952, 0.9162], ["O", 0.8449, 0.5901, 0.8659], ["Ti", 0.8138, 0.986, 0.9429], ["O", 0.3935, 0.6352, 0.8696], ["O", 0.9215, 0.2358, 0.7309], ["Ti", 0.3417, 0.9777, 0.9376], ["Ti", 0.5903, 0.7371, 0.8655], ["O", 0.9565, 0.0848, 0.6868], ["O", 0.127, 0.1553, 0.7418], ["O", 0.9557, 0.8729, 0.752], ["Ga", 0.7772, 0.2883, 0.8449], ["O", 0.9704, 0.9677, 0.9633], ["O", 0.6864, 0.9875, 0.6801], ["O", 0.0776, 0.1844, 0.9003], ["O", 0.4647, 0.9798, 0.9615], ["Ga", 0.1238, 0.1154, 0.702], ["Ti", 0.0119, 0.8533, 0.9396], ["Ga", 0.9405, 0.109, 0.7533], ["Ti", 0.7413, 0.1038, 0.7121], ["O", 0.4147, 0.4093, 0.7466], ["O", 0.683, 0.3084, 0.6355], ["O", 0.6806, 0.3599, 0.9624], ["O", 0.5283, 0.4769, 0.6379], ["O", 0.8597, 0.6871, 0.9616], ["O", 0.5271, 0.8919, 0.8699], ["O", 0.4998, 0.4711, 0.9614], ["Ti", 0.2966, 0.2552, 0.7635], ["O", 0.1579, 0.9746, 0.7086], ["O", 0.2106, 0.831, 0.7423], ["O", 0.3227, 0.1181, 0.8513], ["O", 0.8983, 0.8996, 0.9138], ["O", 0.1801, 0.2908, 0.9567], ["O", 0.8299, 0.6844, 0.6366], ["Ti", 0.2001, 0.1073, 0.8246], ["O", 0.356, 0.1706, 0.6376], ["O", 0.6751, 0.8506, 0.9615], ["O", 0.3659, 0.7079, 0.6356], ["O", 0.1364, 0.9792, 0.7931], ["Ga", 0.6142, 0.5162, 0.7519], ["O", 0.775, 0.4066, 0.8207], ["Ti", 0.8281, 0.3411, 0.6571], ["O", 0.0344, 0.8918, 0.8669], ["Ga", 0.0243, 0.7235, 0.8763], ["O", 0.6558, 0.8432, 0.6369], ["O", 0.7885, 0.9686, 0.7341], ["O", 0.2687, 0.6285, 0.9621], ["Ga", 0.4271, 0.0767, 0.6589], ["O", 0.245, 0.4921, 0.7211], ["Ga", 0.0365, 0.3253, 0.8969], ["Ti", 0.1591, 0.9518, 0.7503], ["O", 0.3941, 0.2909, 0.91], ["O", 0.7623, 0.2732, 0.6931], ["O", 0.1785, 0.3433, 0.6322], ["Ga", 0.2157, 0.1991, 0.9293], ["O", 0.1242, 0.5015, 0.9091], ["O", 0.3785, 0.1724, 0.9607], ["O", 0.9839, 0.5172, 0.9591], ["O", 0.7912, 0.9434, 0.8624], ["Ga", 0.9357, 0.843, 0.7916], ["Ti", 0.9875, 0.6712, 0.6531], ["Ti", 0.4307, 0.5748, 0.7129], ["O", 0.1819, 0.7302, 0.8621], ["Ga", 0.8301, 0.5246, 0.9438], ["O", 0.7891, 0.6248, 0.7308], ["Ti", 0.8095, 0.9339, 0.663], ["Ti", 0.154, 0.6316, 0.937], ["O", 0.5863, 0.0775, 0.7285], ["Ti", 0.3369, 0.7574, 0.8794], ["O", 0.7736, 0.7782, 0.685], ["O", 0.3525, 0.1307, 0.7506], ["O", 0.0591, 0.6954, 0.6879], ["O", 0.4404, 0.083, 0.9078], ["O", 0.5123, 0.4916, 0.6898]]}, "definitions": "The barrier for holes is the channel's valence edge less the insulator's, and that for electrons is the insulator's conduction edge less the channel's. By our own rule, the glass's valence edge passes over one filled level for every 20 anions, which in oxides usually puts it 0.2 to 0.7 eV under the highest, and with nitrogen can put it further. Its conduction edge passes over up to as many empty levels that are spread over fewer than ten atoms.", "notes_on_the_results": {"known_limit": "Against 12 measured cases on GaN and SiC, ten of this method's conduction edges were within about 0.8 eV, as often high as low. MgO's was about 3 eV too low, and that of an oxide of Al and Ti 1.5 eV too high. So a change in the barrier for electrons between insulators was no better than predicting none. "}, "run_times": ["r²SCAN and HSE06 on the channel's crystal (4 atoms): 11 s on 16 vCPUs (Intel Xeon).", "melt, quench and vibrations of the glass with PET-MAD, 6 runs (112 atoms): 2,426 to 2,593 s each on 4 vCPUs (AMD EPYC).", "r²SCAN relaxation of the glass in the DFT code, 6 runs (112 atoms): 169 to 519 s each on 16 vCPUs (AMD EPYC).", "levels of the glass in the DFT code, once with HSE06 and twice with dielectric-dependent PBE0, 6 runs (112 atoms): 354 to 638 s each on 16 vCPUs (AMD EPYC).", "melt and quench of the insulator on the channel with PET-MAD, 10 runs (289 atoms): 743 to 1,578 s each on 16 vCPUs (AMD EPYC, Intel Xeon).", "r²SCAN relaxation of the stack in the DFT code, 10 runs (379 atoms): 341 to 715 s each on 16 vCPUs (AMD EPYC)."]}